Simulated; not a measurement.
{"material": "amorphous Al₀.₉Ge₀.₁O₁.₅₅ on GaN", "family": "amorphous insulators on GaN and silicon carbide", "design": {"channel": "GaN", "host": "Al", "guest": "Ge", "share": 0.1, "nitrogen": 0}, "what": "one cell of amorphous Al₀.₉Ge₀.₁O₁.₅₅", "formula": "Al44Ge5O76", "method": "Quenched from the melt with the learned potential PET-MAD, which also gave the vibrations, and relaxed with its cell in r²SCAN (our DFT code). The gap with vibrations is from one snapshot, so its difference from the gap at rest is noisy. A gap is at Γ. It passes over one filled level for every 20 anions, and up to as many empty ones that are spread over fewer than ten atoms. Our DFT code is version 0.2.0, and VASP is version 6.6.1, in our patched build r10. PET-MAD gives forces in two ways, as the gradient of its energy and by a quicker direct prediction, which needn't agree with it. This cell was quenched with the gradient, and the glasses in the method's own check against measurements with the direct forces. The optical permittivity is from r²SCAN in VASP.", "check_against_measurements": {"summary": "Barriers for holes were compared with 18 photoemission values from three groups, mostly of simple oxides on GaN. A change of insulator within one group's values was 0.63 eV off, against 1.03 eV for predicting no change, but among the metal oxides alone it was hardly better than predicting no change. Barriers for electrons failed the same check (1.6 eV off, no better than no change), and oxynitrides, the interface's own dipole and the other properties are unchecked.", "properties": {"barrier for holes": {"bar": "missed, with an error in a change of 0.63 eV, where 0.5 was allowed and predicting no change gives 1.03", "least_change_taken_as_resolved": "0.65 eV"}}, "failed": {"barrier for electrons": "an error in a change of 1.63 eV, against a bar of 0.50 and 1.60 for predicting no change"}}, "known_limit": "Against 12 measured cases on GaN and SiC, ten of this method's conduction edges were within about 0.8 eV, as often high as low. MgO's was about 3 eV too low, and that of an oxide of Al and Ti 1.5 eV too high. So a change in the barrier for electrons between insulators was no better than predicting none.", "caveats": ["By our own rule, a cell is partly crystallised if its cations' strongest Bragg peak is over half a perfect crystal's. Glassy ones have 0.15 to 0.4 of it, and some lie between.", "The hybrid's gaps of these glasses can miss those of real films by about 2 eV either way. Silica's is 9.9 eV against a measured 8.9 (Afanas'ev and Stesmans, 2000), and MgO's barriers on GaN are 2.3 eV for holes and 0.1 for electrons, against a measured 1.2 and 2.8 (Supardan and colleagues, 2019)."], "quench_ps": 13.8, "partly_crystallised": false, "density_g_cm3": 2.985, "optical_permittivity_zz": 2.605, "gap_ev": {"r2scan": 3.584, "hse06": 4.742, "dielectric_dependent_pbe0": 6.864, "dielectric_dependent_pbe0_with_vibrations": 6.641}, "cations": {"Al": {"anions_around": 4.523, "median_bond_angstrom": 1.811}, "Ge": {"anions_around": 4.4, "median_bond_angstrom": 1.782}}, "largest_force_left_ev_angstrom": 0.029, "structure_from_learned_potential": {"lattice_angstrom": [[11.606, 0.0, 0.0], [0.0, 11.606, 0.0], [0.0, 0.0, 11.606]], "sites_fractional": [["O", 0.0914, 0.6667, 0.2873], ["O", 0.3249, 0.9294, 0.9621], ["Ge", 0.9469, 0.7188, 0.312], ["O", 0.947, 0.1512, 0.918], ["Al", 0.9373, 0.3012, 0.9392], ["O", 0.8713, 0.6134, 0.3855], ["O", 0.2111, 0.8234, 0.1557], ["Al", 0.4761, 0.9653, 0.9408], ["Al", 0.2043, 0.6822, 0.39], ["O", 0.6609, 0.4134, 0.7528], ["O", 0.2737, 0.5859, 0.6709], ["O", 0.0097, 0.6202, 0.8181], ["Al", 0.7991, 0.3969, 0.6925], ["Al", 0.517, 0.4987, 0.4347], ["O", 0.9677, 0.9371, 0.8178], ["Al", 0.4793, 0.7112, 0.8234], ["O", 0.5964, 0.9575, 0.0524], ["Ge", 0.6724, 0.9561, 0.4141], ["O", 0.4955, 0.6453, 0.136], ["Al", 0.8791, 0.2564, 0.1824], ["O", 0.3651, 0.1798, 0.6885], ["O", 0.1322, 0.8295, 0.9451], ["O", 0.6911, 0.9316, 0.2671], ["Al", 0.3274, 0.1199, 0.2763], ["O", 0.4966, 0.5462, 0.5787], ["O", 0.6913, 0.7222, 0.0755], ["Al", 0.7766, 0.8079, 0.6159], ["O", 0.7826, 0.0996, 0.6587], ["O", 0.6727, 0.4849, 0.4252], ["O", 0.2019, 0.0165, 0.789], ["O", 0.0505, 0.3947, 0.9668], ["Al", 0.3961, 0.4928, 0.6824], ["Al", 0.8301, 0.9166, 0.8831], ["O", 0.2968, 0.3905, 0.5958], ["O", 0.8285, 0.3232, 0.0435], ["O", 0.0545, 0.505, 0.6041], ["Al", 0.9674, 0.601, 0.6715], ["Al", 0.1718, 0.6781, 0.1541], ["O", 0.7142, 0.5007, 0.1802], ["O", 0.0115, 0.1398, 0.7222], ["Al", 0.0303, 0.8284, 0.5377], ["O", 0.1558, 0.7375, 0.5239], ["Al", 0.4531, 0.8739, 0.6747], ["O", 0.978, 0.8347, 0.3979], ["O", 0.3534, 0.2206, 0.3937], ["O", 0.3649, 0.9956, 0.3543], ["Al", 0.3942, 0.2276, 0.0333], ["O", 0.8509, 0.3405, 0.2965], ["Al", 0.024, 0.7852, 0.8435], ["O", 0.1256, 0.6059, 0.0388], ["Al", 0.1946, 0.497, 0.5705], ["O", 0.6747, 0.1051, 0.4412], ["Al", 0.4274, 0.6944, 0.2641], ["Al", 0.2753, 0.4725, 0.2929], ["O", 0.5076, 0.7985, 0.9412], ["O", 0.7398, 0.3043, 0.582], ["O", 0.9347, 0.1705, 0.4921], ["O", 0.1428, 0.7951, 0.7356], ["O", 0.9245, 0.7483, 0.6272], ["O", 0.5048, 0.6487, 0.3891], ["O", 0.2279, 0.535, 0.4268], ["Al", 0.7758, 0.4601, 0.0464], ["Al", 0.8423, 0.7139, 0.0477], ["O", 0.5893, 0.1833, 0.7356], ["O", 0.5042, 0.3136, 0.5224], ["O", 0.6947, 0.696, 0.5464], ["Al", 0.0643, 0.0506, 0.851], ["Al", 0.7179, 0.4038, 0.3018], ["O", 0.8773, 0.7713, 0.9128], ["O", 0.87, 0.3127, 0.7971], ["O", 0.3134, 0.7899, 0.3592], ["Al", 0.2529, 0.7333, 0.6485], ["Ge", 0.592, 0.3129, 0.6459], ["O", 0.1898, 0.1601, 0.5626], ["Al", 0.3485, 0.2576, 0.5482], ["Al", 0.3882, 0.8916, 0.4613], ["Al", 0.7738, 0.5797, 0.4917], ["O", 0.293, 0.6153, 0.2342], ["O", 0.4784, 0.3233, 0.9423], ["O", 0.7421, 0.8876, 0.7462], ["O", 0.6118, 0.3046, 0.2828], ["Ge", 0.6668, 0.034, 0.7458], ["O", 0.911, 0.7514, 0.1727], ["O", 0.4443, 0.1177, 0.9322], ["Al", 0.2656, 0.0693, 0.6624], ["Al", 0.9479, 0.0763, 0.0607], ["O", 0.0849, 0.0304, 0.0094], ["Al", 0.1407, 0.3176, 0.0855], ["Al", 0.4702, 0.2896, 0.3088], ["O", 0.3872, 0.767, 0.5621], ["O", 0.5456, 0.8841, 0.4777], ["O", 0.4208, 0.434, 0.3313], ["Al", 0.5547, 0.8042, 0.0876], ["O", 0.6444, 0.4996, 0.9744], ["O", 0.2504, 0.2531, 0.0107], ["O", 0.8283, 0.1157, 0.1608], ["O", 0.4618, 0.5616, 0.8208], ["O", 0.353, 0.796, 0.7724], ["O", 0.0743, 0.9665, 0.5702], ["O", 0.2598, 0.0286, 0.1735], ["O", 0.0155, 0.2243, 0.1195], ["Al", 0.5477, 0.4393, 0.8667], ["Al", 0.025, 0.547, 0.9532], ["Al", 0.621, 0.5875, 0.0997], ["O", 0.8435, 0.954, 0.0358], ["Al", 0.4532, 0.218, 0.8131], ["O", 0.7796, 0.9103, 0.5079], ["O", 0.7567, 0.0663, 0.8646], ["O", 0.4653, 0.3635, 0.74], ["O", 0.8801, 0.5628, 0.013], ["O", 0.3555, 0.9675, 0.5966], ["O", 0.1939, 0.3845, 0.2086], ["O", 0.5259, 0.9727, 0.7757], ["Al", 0.8663, 0.1525, 0.78], ["Al", 0.7864, 0.1662, 0.5191], ["O", 0.8349, 0.5278, 0.6295], ["O", 0.4513, 0.8364, 0.1986], ["Al", 0.3171, 0.8977, 0.2403], ["Al", 0.2376, 0.8704, 0.844], ["Al", 0.7281, 0.9957, 0.134], ["Al", 0.5353, 0.6995, 0.5446], ["Ge", 0.0439, 0.1116, 0.5731], ["Al", 0.197, 0.9369, 0.0525], ["O", 0.5511, 0.7557, 0.696], ["O", 0.4163, 0.2092, 0.1858]]}, "structure_after_r2scan": {"lattice_angstrom": [[11.51, -0.265, -0.006], [-0.265, 11.833, 0.017], [-0.006, 0.017, 11.303]], "sites_fractional": [["O", 0.0896, 0.6629, 0.2868], ["O", 0.3219, 0.928, 0.9625], ["Ge", 0.9545, 0.7287, 0.3168], ["O", 0.9514, 0.1561, 0.9155], ["Al", 0.9385, 0.3031, 0.9381], ["O", 0.8702, 0.6259, 0.3899], ["O", 0.2105, 0.8207, 0.1545], ["Al", 0.4741, 0.9652, 0.9432], ["Al", 0.2061, 0.6742, 0.39], ["O", 0.6639, 0.4089, 0.7511], ["O", 0.2704, 0.5794, 0.6789], ["O", 0.0093, 0.6277, 0.8172], ["Al", 0.8026, 0.397, 0.6871], ["Al", 0.5141, 0.4953, 0.4396], ["O", 0.9655, 0.9415, 0.8113], ["Al", 0.4697, 0.7027, 0.8329], ["O", 0.5973, 0.9574, 0.05], ["Ge", 0.6749, 0.9554, 0.4135], ["O", 0.4995, 0.6427, 0.1413], ["Al", 0.8758, 0.2599, 0.1837], ["O", 0.3619, 0.1724, 0.6828], ["O", 0.1226, 0.832, 0.9404], ["O", 0.6914, 0.9255, 0.2639], ["Al", 0.3314, 0.1122, 0.2791], ["O", 0.4924, 0.5444, 0.5855], ["O", 0.695, 0.7236, 0.0769], ["Al", 0.7803, 0.8133, 0.6142], ["O", 0.782, 0.105, 0.6507], ["O", 0.6704, 0.4884, 0.4282], ["O", 0.2012, 0.0172, 0.7894], ["O", 0.0529, 0.4006, 0.9628], ["Al", 0.3907, 0.4859, 0.6897], ["Al", 0.827, 0.9199, 0.8799], ["O", 0.2883, 0.3864, 0.6014], ["O", 0.8292, 0.3302, 0.0436], ["O", 0.0464, 0.4978, 0.6132], ["Al", 0.9661, 0.6034, 0.6691], ["Al", 0.174, 0.6771, 0.1531], ["O", 0.72, 0.5052, 0.1846], ["O", 0.0133, 0.1402, 0.715], ["Al", 0.0506, 0.8294, 0.5554], ["O", 0.1555, 0.7227, 0.5268], ["Al", 0.453, 0.8669, 0.6801], ["O", 0.9985, 0.8381, 0.4081], ["O", 0.3503, 0.2158, 0.3943], ["O", 0.3751, 0.9921, 0.355], ["Al", 0.3923, 0.2245, 0.0317], ["O", 0.8477, 0.3392, 0.3032], ["Al", 0.0135, 0.7905, 0.8339], ["O", 0.1418, 0.6059, 0.0304], ["Al", 0.1876, 0.4902, 0.5766], ["O", 0.6757, 0.1025, 0.4318], ["Al", 0.4299, 0.6943, 0.2679], ["Al", 0.2744, 0.473, 0.2935], ["O", 0.5009, 0.7963, 0.946], ["O", 0.7415, 0.3055, 0.5729], ["O", 0.9376, 0.1653, 0.4777], ["O", 0.1371, 0.8037, 0.7206], ["O", 0.9264, 0.7528, 0.6354], ["O", 0.5038, 0.646, 0.3946], ["O", 0.2237, 0.5295, 0.4298], ["Al", 0.7799, 0.4647, 0.0478], ["Al", 0.8464, 0.7185, 0.048], ["O", 0.587, 0.1815, 0.7281], ["O", 0.5004, 0.3238, 0.5157], ["O", 0.6926, 0.7, 0.5512], ["Al", 0.0652, 0.0538, 0.8497], ["Al", 0.7184, 0.4064, 0.3062], ["O", 0.8698, 0.776, 0.9072], ["O", 0.8732, 0.3121, 0.7914], ["O", 0.3136, 0.7887, 0.3618], ["Al", 0.2536, 0.724, 0.6527], ["Ge", 0.5911, 0.3125, 0.6408], ["O", 0.1916, 0.1645, 0.5542], ["Al", 0.3351, 0.2561, 0.5491], ["Al", 0.3917, 0.8877, 0.4638], ["Al", 0.7686, 0.588, 0.4944], ["O", 0.2919, 0.6166, 0.2391], ["O", 0.484, 0.3174, 0.9439], ["O", 0.738, 0.8942, 0.7413], ["O", 0.6088, 0.3092, 0.2818], ["Ge", 0.6654, 0.0372, 0.7406], ["O", 0.9192, 0.7626, 0.1735], ["O", 0.4422, 0.1149, 0.9329], ["Al", 0.2579, 0.059, 0.6506], ["Al", 0.949, 0.0825, 0.0619], ["O", 0.0834, 0.0315, 0.0121], ["Al", 0.1425, 0.3212, 0.0796], ["Al", 0.4663, 0.2917, 0.3111], ["O", 0.3877, 0.7616, 0.5652], ["O", 0.5486, 0.8861, 0.4864], ["O", 0.4175, 0.433, 0.3298], ["Al", 0.5597, 0.8027, 0.0892], ["O", 0.648, 0.5013, 0.9752], ["O", 0.2493, 0.2541, 0.0056], ["O", 0.825, 0.1198, 0.1599], ["O", 0.4584, 0.5534, 0.8289], ["O", 0.3444, 0.7871, 0.779], ["O", 0.0959, 0.9742, 0.5702], ["O", 0.2594, 0.0218, 0.1764], ["O", 0.013, 0.2303, 0.1177], ["Al", 0.5494, 0.4357, 0.8674], ["Al", 0.0305, 0.5507, 0.9511], ["Al", 0.6247, 0.5881, 0.1034], ["O", 0.8443, 0.9586, 0.0346], ["Al", 0.4521, 0.2125, 0.8097], ["O", 0.7878, 0.9111, 0.5009], ["O", 0.7573, 0.0695, 0.862], ["O", 0.4642, 0.3588, 0.7386], ["O", 0.8873, 0.5702, 0.0168], ["O", 0.3518, 0.9562, 0.601], ["O", 0.1911, 0.389, 0.2051], ["O", 0.5248, 0.9708, 0.7778], ["Al", 0.8688, 0.1554, 0.7751], ["Al", 0.7876, 0.1722, 0.5079], ["O", 0.8303, 0.5328, 0.63], ["O", 0.454, 0.8326, 0.1996], ["Al", 0.3208, 0.8941, 0.2395], ["Al", 0.2336, 0.8735, 0.8406], ["Al", 0.7285, 0.9974, 0.132], ["Al", 0.5321, 0.6942, 0.5529], ["Ge", 0.0448, 0.1114, 0.5637], ["Al", 0.1906, 0.9349, 0.0532], ["O", 0.5457, 0.7505, 0.7059], ["O", 0.4151, 0.2067, 0.1858]]}, "run_times": ["r²SCAN and HSE06 on the channel's crystal in our DFT code (4 atoms): 11 s on 16 vCPUs (Intel Xeon).", "melt and quench of the insulator on the channel with PET-MAD, 10 runs (307 atoms): 1,398 to 2,765 s each on 16 vCPUs (AMD EPYC).", "r²SCAN relaxation of the stack in our DFT code, 10 runs (397 atoms): 320 to 1,260 s each on 16 vCPUs (AMD EPYC, Intel Xeon).", "melt, quench and vibrations of the glass with PET-MAD, on its energy's gradient, 6 runs (125 atoms): 3,855 to 4,158 s each on 4 vCPUs (AMD EPYC).", "r²SCAN relaxation of the glass in our DFT code, 6 runs (125 atoms): 83 to 126 s each on 16 vCPUs (AMD EPYC).", "levels of the glass in our DFT code, once with HSE06 and twice with dielectric-dependent PBE0, 6 runs (125 atoms): 163 to 224 s each on 16 vCPUs (AMD EPYC)."]}